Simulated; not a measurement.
{"formula": "Y6SnP3S2", "space_group": "C2/m", "property": "relaxed structure and formation energy", "method": {"name": "r²SCAN", "program": "dft", "known_error": "On compounds other than oxides and halides in our tests, it missed measured formation enthalpies by 0.06 eV per atom and volumes by 1.6% on average. Its competing phases and elements may have used any of our builds. Put on one zero, their energies agreed within 0.13 meV per atom in nine of ten, but about one magnetic run in fifty ended in another state."}, "notes": ["A learned potential took the relaxation's first steps, and DFT finished it. No distortion of lower symmetry was looked for, except any that an order of spins or orbitals brings, so the crystal may be unstable against one.", "The values with spin–orbit coupling rest on a further run, with no atom moved. All the others leave it out.", "The hull is built from a list of measured and predicted phases of these elements, in the same method. Most of those were relaxed by a learned potential and then loosely by DFT, which in a few left the potential's cell as it was.", "In our tests the cohesive energies of 22 transition metals missed by 0.4 eV per atom on average, and a compound carries its elements' errors in proportion.", "The states at the Fermi level are averaged over about 0.1 eV.", "A label such as Y1 counts that element's sites, in the structure's order.", "Our list of phases has no other structure of this formula, so none was compared."], "structure": {"cell": {"a": 17.705, "b": 4.011, "c": 8.185, "beta": 103.45}, "sites": [["Y", "4i", 0.1654, 0, 0.5894], ["Y", "4i", 0.1726, 0, 0.0812], ["Y", "4i", 0.4996, 0, 0.2673], ["Sn", "2a", 0, 0, 0], ["P", "2c", 0, 0, 0.5], ["P", "4i", 0.3327, 0, 0.1696], ["S", "4i", 0.3297, 0, 0.6594]], "relaxed_in": "r²SCAN", "before_relaxation": {"source": "a calculated one from the Alexandria database", "space_group": "C2/m", "cell": {"a": 17.702, "b": 4.005, "c": 8.204, "beta": 103.38}, "sites": [["Y", "4i", 0.1654, 0, 0.5898], ["Y", "4i", 0.1735, 0, 0.0823], ["Y", "4i", 0.5, 0, 0.2692], ["Sn", "2a", 0, 0, 0], ["P", "2c", 0, 0, 0.5], ["P", "4i", 0.3334, 0, 0.1689], ["S", "4i", 0.3298, 0, 0.6599]]}}, "values": {"formation_energy_eV_per_atom": -1.844, "energy_above_hull_meV_per_atom": 55, "cohesive_energy_eV_per_atom": 5.51, "band_gap_eV": 0.0, "states_at_fermi_level_per_eV_per_atom": 0.26, "unenhanced_sommerfeld_coefficient_mJ_per_K2_per_mol_of_atoms": 0.62, "density_g_per_cm3": 4.75, "volume_Å3_per_atom": 23.56, "magnetic_order": "none", "formation_energy_with_spin_orbit_eV_per_atom": -1.845, "band_gap_with_spin_orbit_eV": 0.0, "states_at_fermi_level_with_spin_orbit_per_eV_per_atom": 0.26, "dimensions_of_bonding": 3, "is_polar": false, "nearest_neighbours_Å": {"Y–P": 2.76, "Y–S": 2.83, "Y–Sn": 2.97}, "neighbours": {"Y1": "3 P (2 at 2.81 and 1 at 2.85 Å) and 3 S (1 at 2.83 and 2 at 2.87 Å) [YP₃S₃ octahedron]", "Y2": "3 P (1 at 2.76 and 2 at 2.86 Å), 2 S at 2.93 Å and 1 Sn at 2.97 Å", "Y3": "3 P (2 at 2.76 and 1 at 2.88 Å), 1 S at 2.94 Å and 2 Sn at 2.97 Å [YP₃S, with angles of 91, 92, 93 and 176°]", "Sn": "6 Y at 2.97 Å [octahedron, angles 85 to 95°]", "P1": "6 Y (4 at 2.76 and 2 at 2.85 Å)", "P2": "6 Y at 2.76 to 2.88 Å", "S": "6 Y at 2.83 to 2.94 Å"}, "shortest_distances_of_other_pairs_Å": {"Y–Y": 3.81}, "lowest_mixture_of_other_formulas": [{"formula": "Y3P2S", "space_group": "Immm", "share_of_atoms": 0.6, "formation_energy_eV_per_atom": -2.08, "structure_is_from": "OQMD"}, {"formula": "Y2PS", "space_group": "R-3m", "share_of_atoms": 0.2, "formation_energy_eV_per_atom": -2.142, "structure_is_from": "the Materials Project"}, {"formula": "Y5Sn3S", "space_group": "P6_3/mcm", "share_of_atoms": 0.15, "formation_energy_eV_per_atom": -1.273, "structure_is_by_analogy": true}, {"formula": "YSn2", "space_group": "Cmcm", "share_of_atoms": 0.05, "formation_energy_eV_per_atom": -0.639, "structure_is_from": "the Materials Project"}], "energy_above_that_mixture_meV_per_atom": 55}, "notes_on_the_results": {"notes": ["Through its 3 P and 3 S, Y1 shares edges with 12 Y, and corners with 6 Y (Y–P/S–Y 179 to 180°). Through its 3 P and 2 S, Y2 shares edges with 8 Y, and corners with 9 Y (Y–P/S–Y 92 to 179°). Through its 3 P and 1 S, Y3 shares edges with 5 Y, and corners with 10 Y (Y–P/S–Y 92 to 180°). That count leaves out Sn.", "The formation energy is relative to hcp Y (ferromagnetic in r²SCAN, unlike the real metal; the moments lower that metal by about 40 meV per Y atom), grey Sn, black P (measured enthalpies usually start from red P or else from white P, which lies higher) and orthorhombic S₈.", "No lower state came from starting with parallel spins."]}, "run_times": {"relaxation_and_ground_state": ["The learned potential PET-MAD, first guess at the structure, which DFT may not use (12 atoms): 14 s on 4 vCPUs (AMD EPYC).", "r²SCAN single point, 2 runs (12 atoms): 15 s (135 k-points, light settings) and 16 s (36 k-points, spin-polarised) on 4 vCPUs (AMD EPYC).", "r²SCAN single point, 3 runs (12 atoms): from 9 s (135 k-points, spin-polarised, light settings) to 11 s (288 k-points) on 16 vCPUs (AMD EPYC), summing to 30 s.", "r²SCAN relaxation (12 atoms, 135 k-points, 5 steps): 8 s on 16 vCPUs (AMD EPYC).", "r²SCAN single point with band energies (12 atoms, 160 k-points, bands at 225 k-points): 17 s on 16 vCPUs (AMD EPYC).", "r²SCAN single point with density of states (12 atoms, 80 k-points, 640-point k-mesh for the density of states): 12 s on 16 vCPUs (AMD EPYC).", "r²SCAN+SOC single point with density of states (12 atoms, 80 k-points, 640-point k-mesh for the density of states): 53 s on 16 vCPUs (AMD EPYC).", "Together these used 35 vCPU-minutes."]}}